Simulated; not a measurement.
{"film": "amorphous In–Ga–Zn oxide (In:Ga:Zn = 3:1:1)", "defect": "one H in an oxygen vacancy", "method": "Plane-wave PAW DFT in VASP 6.6.1, with the potentials In_d, Ga_d_GW, Zn, O and H, at 450 eV, in a periodic amorphous cell of about 72 metal atoms, made self-consistent at the one k-point (¼, ¼, ¼). Each run begins with a rough one in PBEsol, which in a charged cell gives a BRMIX warning, as it starts from neutral atoms. Every run is a single point at a structure that r²SCAN relaxed in our DFT code, in a cell that a learned potential had quenched. A defect's structure is a minimum from a search about one site. It needn't be the lowest there, nor its charge the stable one. The cell has one defect for about 100 O, and a uniform background cancels any charge. Its O are matched to the perfect film's by the least movement, which also names any vacant site, and a distance from the defect is from the nearest of that site and its H. r²SCAN and LAK are meta-GGAs, and HSE06 is a screened hybrid. A shift is a core electron's binding energy, as XPS sees it, less its element's mean in the perfect cell. An initial-state shift has no hole, and is that of the depth of r²SCAN's 1s level, for the metals too. A shift with the hole comes from the cost in total energy of taking an electron from one atom's O 1s, In 3d, Ga 2p or Zn 2p shell and out of the cell, while the valence electrons relax, without spin, and the atoms and the other core electrons are held. That cost less the 1s level's depth is set against its mean over eight O, or two atoms of that metal, drawn at random from the perfect cell, and the difference is added to the initial-state shift. A defect's cell is aligned with the perfect one on the levels of the half of the atoms that lie furthest from the defect. The atoms described are any hydroxyl's O, the nearest metal to any H on metal and, where electrons are trapped, the nearby metal or pair of metals whose spheres gain most s electrons in r²SCAN. Beside an H, those must also match the metals that hold the electrons in our DFT code. If that leaves no O or no metal, the most changed one is added, which is that within 4 Å whose 1s level the defect moves most, up or down. In, Ga and Zn count as bonded to O within 2.65, 2.35 and 2.5 Å, and to H within 2.45, 2.2 and 2.25, and H to O within 1.3.", "film's_making": "The film is modelled by 8 cubic, periodic and stoichiometric cells of 168 atoms, with no surface and no hydrogen of their own. A learned potential cooled each from a melt, at 10 K/ps from 1,900 to 700 K, at no pressure. r²SCAN relaxed the cells to zero pressure, though a cube keeps a shear stress of about 1 GPa, and aged them: it put a vacancy (neutral, and +2) or a proton at each O, or a hydride beside each metal atom, relaxed, undid that and relaxed again, and kept any form that was over 0.04 eV lower with no O–O or metal–metal bond. A wider search can still find lower ones. A sputtered or ALD film isn't made so, and its structure may differ.", "known_errors": "An initial-state shift can have the wrong sign beside a defect: in our first 450 or so defects, r²SCAN's hole added 0.4 to 1.0 eV at a hydroxyl, and took 0.3 to 1.0 eV from a metal with trapped electrons, 0.2 ± 0.1 from a hydride's metal and 0.1 ± 0.2 from an O beside a vacancy. Beside a charged defect that was alone, with no free carriers, the shifts would be roughly 0.2 eV higher for each positive charge and lower for each negative one, which can be 100% of them, and that isn't added. The few drawn atoms leave the zero of the shifts with a hole unsure by about 0.04 eV, or 8% of a shift of 0.5 eV. In five defects' cells, a cutoff of 600 eV or four k-points moved r²SCAN's shifts by at most 0.01 eV, or 2% of their mean size. Between gases, such shifts were within about 5% of those of PySCF with all electrons, though each metal had only two or three gases. No larger cell was tried, and no second code has repeated a film.", "lab_check": "Against hydroxyls' measured O 1s shifts in eight crystalline hydroxides and oxyhydroxides, r²SCAN's were 14% (0.16 eV) off on average, mostly too small, which passes our bar of 25%. LAK's and HSE06's were 12% off. In amorphous InGaZnO₄, ZnGa₂O₄ and ZnAl₂O₄, seven separations of O 1s from a metal's line, less the same in that metal's own oxide, were 92% (0.23 eV) off in r²SCAN, which misses that bar, though the sources themselves scatter by 0.1 to 0.3 eV. The shifts of metal–metal bonds in GaSe and InSe had the right sign and were 33% too small, but are too few for a test. No shift at a vacancy or a hydride was checked.", "series": "XPS shifts: single H atoms in oxygen vacancies in amorphous In–Ga–Zn oxide (In:Ga:Zn = 3:1:1)", "cell": {"name": "cell 6, site 71", "atoms_with_no_defect": "In42 Ga14 Zn14 O98", "side_Å": 13.04, "film's_density_g/cm³": 6.27}, "charge": "+1", "hydrogen_is": "H on metal", "metals_about_the_vacant_site_in_the_perfect_film": "In2GaZn", "atoms_within_4_Å_of_the_defect_or_described_below,_by_their_numbers_in_this_cell,_xyz_in_Å": "the vacant site: 0.43 -0.29 -0.41; H 167: 0.00 0.00 0.00; Ga 42: -1.17 0.07 -1.08; In 27: -1.16 -1.58 1.24; Zn 63: 1.03 -2.19 -1.61; O 140: 1.49 1.02 1.48; O 72: -0.45 -0.68 -2.57; O 120: -0.52 -2.76 -0.38; Zn 69: -0.28 1.53 2.20; O 112: -2.63 -0.57 -0.16; In 0: 2.67 1.45 -0.11; O 133: -1.02 -0.09 2.67; O 110: 1.41 2.19 -1.62; O 100: -1.66 1.73 -1.69; O 94: 2.22 -0.91 -2.70; O 139: 0.83 -2.26 1.92; In 21: 0.94 0.79 -3.31; O 74: -1.04 2.89 1.09; In 23: 2.34 -0.76 2.25; In 24: -0.55 3.30 -0.96; O 146: 3.78 -0.79 0.77; O 144: 2.32 -3.36 -0.56", "atoms": [{"line": "O 1s of atom 133", "is": "the most changed O within 4 Å", "neighbours_(and_how_many_O_each_metal_has)": "Zn at 1.84 Å (4 O), In at 2.01 Å (5 O), In at 2.06 Å (5 O)", "from_the_defect_Å": 2.86, "in_the_perfect_film": "Zn at 1.82 Å (4 O), In at 2.01 Å (5 O), In at 2.07 Å (6 O)", "moved_from_there_Å": 0.71, "initial-state_shift_in_r²SCAN_eV": -0.19, "of_which_the_change_from_the_perfect_film_eV": 0.4, "shift_with_the_hole_eV": {"r²SCAN": -0.1, "LAK": -0.12, "HSE06": -0.12}}, {"line": "Ga 2p of atom 42", "is": "the nearest metal to an H on metal", "neighbours": "O at 1.82, 1.83 and 1.84 Å; H at 1.59 Å; nearest metal In at 2.84 Å", "from_the_defect_Å": 1.59, "in_the_perfect_film": "O at 1.82, 1.83, 1.85 and 1.86 Å; nearest metal In at 2.86 Å", "moved_from_there_Å": 0.23, "initial-state_shift_in_r²SCAN_eV": 0.02, "of_which_the_change_from_the_perfect_film_eV": 0.28, "shift_with_the_hole_eV": {"r²SCAN": -0.15, "LAK": -0.14, "HSE06": -0.18}}], "other_atoms_within_4_Å": {"columns": "the atom (and its neighbours), its distance from the defect in Å, its initial-state shift in r²SCAN, and the change in that from the perfect film, in eV", "rows": ["In 27 (5 O and 1 H, was 6 O) 2.32 0.17 0.48", "Zn 63 (5 O) 2.32 0.29 0.24", "O 140 (In3Zn) 2.34 0.11 0.22", "O 72 (InGaZn2, was InGaZn) 2.37 0.03 0.20", "O 120 (In3Zn) 2.65 0.38 0.32", "Zn 69 (4 O) 2.69 -0.35 0.15", "O 112 (InGa2) 2.69 -0.07 0.08", "In 0 (4 O, was 5 O) 2.86 0.28 0.04", "O 110 (In4) 2.93 0.67 0.17", "O 100 (InGa2) 2.94 0.19 0.16", "O 94 (In3Zn) 2.97 0.17 0.06", "O 139 (In4) 3.07 0.28 0.17", "In 21 (5 O) 3.14 0.39 -0.07", "O 74 (In2Zn2) 3.26 0.28 0.22", "In 23 (5 O) 3.31 0.12 0.18", "In 24 (6 O) 3.48 -0.04 0.16", "O 146 (In3) 3.59 0.00 0.13", "O 144 (In3Zn) 3.61 -0.03 0.01"]}, "initial-state_shifts_in_r²SCAN_of_the_cell's_97_O": {"mean_change_from_the_perfect_film_of_the_12_within_4_Å_eV": 0.18, "greatest_eV": {"here": 0.77, "at_the_same_sites_in_the_perfect_film": 0.77}, "number_over_+0.8_eV": {"here": 0, "at_the_same_sites_in_the_perfect_film": 0}}, "rough_addition_to_the_shifts_beside_the_defect_if_it_were_alone,_with_no_background_or_free_carriers,_as_a_point_charge_in_the_film's_calculated_static_permittivity_eV": 0.18, "mean_seconds_for_one_hole_on_16_vCPUs,_with_the_last_two_starting_from_r²SCAN's_orbitals": {"the start in PBEsol": 262, "r²SCAN": 392, "LAK": 486, "HSE06": 2273}, "run_times": ["r²SCAN ground state, with core levels and field gradients, in VASP, 2 runs (168 atoms): 755 to 889 s each on 16 vCPUs (AMD EPYC, Intel Xeon).", "single points with a core hole in r²SCAN, then LAK, then HSE06, in VASP, 2 runs (168 atoms): 2,806 to 4,027 s each on 16 vCPUs (Intel Xeon).", "LAK ground state, with core levels and field gradients, in VASP (168 atoms): 840 s on 16 vCPUs (AMD EPYC).", "HSE06 ground state, with core levels and field gradients, in VASP (168 atoms): 3,841 s on 16 vCPUs (AMD EPYC)."]}